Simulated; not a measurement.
{"formula": "MgNi4Ag", "space_group": "F-43m", "property": "magnetocrystalline anisotropy and orbital moments", "method": {"name": "r²SCAN with spin–orbit coupling, by second variation with a local stand-in for r²SCAN's exchange–correlation kernel in the spins' response", "program": "dft", "known_error": "We haven't tested its orbital moments against measurements."}, "notes": ["Orbital moments are means over a site's atoms, within atomic spheres, in second variation, and positive where parallel to the atom's spin.", "The finest k-mesh has 512 points, with 54 empty bands and a smearing of 0.1 eV."], "caution": "The crystal's structure or ground state is in some doubt; see the notes after the results.", "structure": {"cell": {"a": 6.733}, "sites": [["Mg", "4a", 0, 0, 0], ["Ni", "16e", 0.6251, 0.6251, 0.6251], ["Ag", "4c", 0.25, 0.25, 0.25]], "relaxed_in": "r²SCAN", "starting_structure": "a calculated one from the Alexandria database"}, "values": {"anisotropy_constant_MJ_per_m3": null, "spin_magnetisation_T": 0.24, "orbital_moments_μB": {"spins along a": {"Ni": 0.033}}}, "ground_state": {"method": "r²SCAN", "program": "dft", "energy_above_hull_meV_per_atom": 77, "magnetic_order": "ferromagnetic"}, "notes_on_the_results": {"notes": ["Spin–orbit coupling is added to the collinear state by second variation. In r²SCAN the spin moments within atomic spheres are Ni 0.44 μB.", "The crystal and its order are cubic, so to second order in the coupling no direction is favoured. The fourth-order constant that is left isn't calculated. In a metal it is usually some hundredths of a MJ/m³, but can be much more where an atom has a large orbital moment.", "The remaining notes are on the crystal's structure and ground state.", "DFT often gives a metal weak moments that the real one lacks, so this one's may not be real."]}, "run_times": {"this_property": ["r²SCAN single point with force-theorem magnetic anisotropy (6 atoms, 8×8×8 k-mesh, spin-polarised): 41 s on 4 vCPUs (AMD EPYC)."]}}